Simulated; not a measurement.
{"formula": "Ca2Pd3Sn4", "space_group": "Cmce", "property": "orbital make-up of the electronic states", "method": {"name": "r²SCAN, with Löwdin's projections of the states", "program": "our DFT code", "known_error": "In our tests on 61 crystals, our DFT code and VASP agreed within 0.05 eV on a centre and 1 point on a share nine times in ten, but another choice of orbitals often changes a share by 10 to 60% of itself, and typically moves a centre by 0.1 eV, or by 0.3 for an early metal's d and 0.7 for a metal's p."}, "notes": ["Our DFT code projects the states on free atoms' orbitals, made orthogonal by Löwdin's method, and our own script averages over energy, so counts and shares are approximate.", "A shell's centre is the mean energy of the middle 80% of its filled states, over all its element's atoms, and its marks are the means around their 10% and 90% points. Its count includes its share of the bonds, so a formally empty shell has one too.", "Energies are from the Fermi level, and states are counted down to −12 eV, or −17 for Sn 5s and Sn 5p. A shell may have gaps between its marks, so its centre is a mean and needn't be a level. Weight in a distant band can pull a mark far out, and the centre too.", "Densities of states are of both spins, and are converged to about 5%, except beside narrow peaks and in dips. Those at the Fermi level are averaged over about 0.1 eV, so beside a steep edge they take in its tail.", "The rest of the states lies in shells that aren't named, such as most elements' outer s, or in no orbital, as between the atoms. Most metals' empty p shells aren't projected on, so their neighbours' counts and shares take in part of that weight.", "The empty d shell of Ca is projected on for the shares, and not for the counts.", "The d shell of Ca is wide enough to take in part of the neighbours' states, so its weight at the Fermi level can be too high.", "These states are calculated without spin–orbit coupling, which would split Sn 5p."], "values": {"filled_shells": {"Pd 4d": {"electrons_per_atom": 9.4, "centre_eV": -3.35, "lower_mark_eV": -4.6, "upper_mark_eV": -2.0}, "Sn 5s": {"electrons_per_atom": 1.5, "centre_eV": -7.48, "lower_mark_eV": -9.8, "upper_mark_eV": -2.1}, "Sn 5p": {"electrons_per_atom": 3.0, "centre_eV": -2.9, "lower_mark_eV": -6.2, "upper_mark_eV": -0.5}}, "states_at_the_fermi_level_per_eV_per_atom": 0.4, "mean_states_per_eV_per_atom_in_ranges_from_the_fermi_level": {"−1.5 to 0 eV": 0.49, "−0.3 to 0 eV": 0.43, "0 to 0.3 eV": 0.44, "0 to 1.5 eV": 0.39}, "shares_at_the_fermi_level_percent": {"Sn 5p": 49, "Ca 3d": 21, "Pd 4d": 17, "Sn 5s": 6, "the rest": 7}, "states_at_the_fermi_level_per_eV_per_atom_of_its_element": {"Ca 3d": 0.38, "Pd 4d": 0.21, "Sn 5s": 0.053, "Sn 5p": 0.44}}, "structure": {"cell": {"a": 6.157, "b": 15.956, "c": 8.024}, "sites": [["Ca", "8f", 0, 0.1095, 0.4018], ["Pd", "4a", 0, 0, 0], ["Pd", "8e", 0.25, 0.2674, 0.25], ["Sn", "8e", 0.25, 0.4375, 0.25], ["Sn", "8f", 0, 0.1829, 0.019]], "relaxed_in": "r²SCAN", "starting_structure": "a calculated one from the Alexandria database"}, "ground_state": {"method": "r²SCAN", "program": "our DFT code", "energy_above_hull_meV_per_atom": 45, "magnetic_order": "none"}, "notes_on_the_results": {"notes": ["Within 1.5 eV of the Fermi level the density of states, per eV and atom and averaged over about 0.1 eV, is highest (0.57) at −0.95 eV. Within 1.5 eV of the Fermi level it is lowest (0.29) at +1.00 eV."]}, "run_times": {"this_property": ["Our DFT code, r²SCAN single point with density of states, 2 runs (18 atoms, 180 k-points, 1,152-point k-mesh for the density of states): 2.0 to 2.3 min each on 16 vCPUs (Intel Xeon).", "Of these, the runs added for the analysis of the shells (methods run: r²SCAN) used 33 vCPU-minutes.", "Of these, the runs added for the analysis of the Fermi level (methods run: r²SCAN) used 37 vCPU-minutes.", "A calculation may also rest on runs that weren't added for it."]}}